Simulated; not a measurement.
{"material": "amorphous In₁₂Se₈₈", "family": "selector and phase-change alloys", "design": {"base": "Se", "second": "In", "second_percent": 12, "third": null, "third_percent": 0, "fourth": null, "fourth_percent": 0}, "nominal_atomic_percent": {"In": 12.0, "Se": 88.0}, "method": "One cell of this glass. A learned potential (a NEP) made a melt of about 100 atoms at 1400 K. The DFT code then cooled it on r²SCAN+rVV10's own forces, from 1200 to 300 K at 14 K/ps under 0.3 GPa, at Γ, with large-core PAW datasets, a cutoff of 300 eV, a smearing of 0.15 eV, steps of 10 fs and a loose convergence of the electrons. It then relaxed the atoms and the volume at 0 K, with its usual datasets. One cell's values scatter about the glass's. The load was chosen to bring six trial glasses near their measured densities when a learned potential cooled them. So fast a quench leaves more disorder than a real glass has, and the composition may really crystallise or unmix. The DFT code calculated the cells in r²SCAN+rVV10 at Γ, without spin. A cell counts as relaxed if no force is over 0.15 eV/Å. A learned potential proposes how the ions follow a strain or a field, and directions in which it slides are pinned. That can leave one cell's modulus a fifth too high. The moduli are Voigt's averages, an upper bound. Neighbours are counted within 0.4 Å of the sum of their covalent radii but not across four-membered rings, and their means are over the atoms. The mean bond length averages each kind of bond's median. The formation energy is from the elements' crystals, in the same build and at the same cutoff but on their own k-meshes, with no correction. The electrons' responses are plain r²SCAN's. ε∞ and the Born charges are by perturbation theory, on a shifted 2×2×2 mesh. The spectrum is the DFT code's, of independent electrons on a 2×2×2 mesh, with the empty bands raised by HSE06's shift. Tauc's line is fitted where α is 100,000 to 400,000 per cm. The index is at 1550 nm, from that spectrum alone. The index leaves out the defects' absorption, below the Tauc gap or under 0.25 eV in r²SCAN. From that cut up to the foot of the range of Tauc's fit, or to 0.2 eV above the cut if that is higher, ε₂ is capped by a curve of Tauc's form, (1 − cut/E)², which is scaled to meet the spectrum there, so that ε₂ falls to zero with no step. That shape is a choice. The cut, and the share of ε₂ that the cap keeps, are the whole glass's. A nearly gapless cell's index can be a fifth from the others'.", "check_against_measurements": "None of these values has been checked against measurements.", "atoms_in_the_cell": {"In": 12, "Se": 88}, "density_g_per_cm3": 4.535, "youngs_modulus_gpa": null, "mean_coordination": 2.38, "mean_bond_length_angstrom": 2.467, "formation_energy_ev_per_atom": -0.099, "static_dielectric_constant": 10.836, "refractive_index": 2.688, "tauc_gap_ev": null, "bulk_modulus_gpa": null, "shear_modulus_gpa": null, "electronic_dielectric_constant": 7.442, "hse06_gap_between_levels_at_gamma_ev": 1.78, "failures": [], "structure_relaxed_by_dft": {"cubic_cell_side_angstrom": 14.5, "positions_angstrom": {"In": [[3.426, 13.784, 13.799], [10.684, 12.555, 6.635], [6.063, 8.466, 8.253], [13.115, 1.438, 6.374], [2.513, 11.052, 4.282], [0.08, 13.331, 1.779], [1.489, 13.537, 7.138], [9.405, 0.887, 4.96], [2.777, 8.211, 1.412], [13.521, 12.568, 9.513], [9.948, 1.796, 8.395], [14.379, 0.392, 12.889]], "Se": [[1.63, 4.955, 13.798], [9.264, 10.969, 5.111], [13.994, 9.53, 2.428], [1.651, 11.893, 0.149], [8.327, 3.173, 5.559], [6.458, 2.577, 8.872], [7.651, 10.536, 8.059], [5.516, 4.599, 2.506], [11.686, 3.11, 2.934], [2.281, 1.23, 12.628], [8.299, 6.773, 3.456], [1.825, 5.392, 1.676], [5.521, 9.613, 3.625], [12.739, 11.489, 2.595], [7.881, 14.059, 3.345], [5.779, 1.635, 0.371], [5.257, 13.63, 7.259], [12.461, 8.212, 3.76], [4.655, 5.139, 7.95], [6.49, 6.28, 6.944], [4.785, 3.912, 4.598], [5.112, 2.339, 10.791], [10.065, 6.49, 4.957], [9.209, 8.14, 0.087], [3.49, 0.563, 6.681], [0.344, 6.783, 13.192], [6.182, 2.156, 5.224], [6.91, 7.509, 10.819], [13.126, 2.912, 12.561], [2.146, 3.171, 8.71], [0.844, 2.312, 5.355], [5.321, 4.503, 11.694], [1.636, 14.15, 3.625], [11.503, 7.702, 14.456], [8.781, 14.258, 7.326], [4.479, 14.494, 1.698], [9.364, 7.969, 6.69], [1.106, 4.159, 6.776], [9.951, 2.733, 1.438], [9.323, 6.423, 8.458], [11.513, 11.265, 8.67], [14.231, 0.402, 8.55], [14.085, 8.113, 7.254], [3.542, 8.527, 8.802], [2.257, 11.889, 10.819], [8.52, 14.274, 14.36], [5.414, 13.675, 9.595], [9.462, 4.968, 0.698], [3.321, 10.979, 1.669], [4.377, 3.442, 0.768], [2.576, 1.397, 2.256], [2.178, 8.318, 4.085], [2.932, 6.684, 7.447], [1.297, 11.359, 8.697], [4.49, 11.58, 10.273], [4.914, 11.28, 5.204], [11.352, 6.94, 9.542], [9.263, 12.175, 3.089], [8.466, 3.251, 9.921], [12.323, 9.843, 13.697], [13.72, 12.554, 12.082], [13.56, 4.226, 10.526], [6.824, 4.283, 13.461], [13.724, 3.076, 1.738], [4.873, 8.343, 11.921], [6.752, 12.653, 0.504], [8.148, 0.078, 12.108], [10.928, 2.294, 11.923], [4.428, 7.804, 4.714], [11.822, 14.204, 4.86], [1.324, 4.629, 10.352], [5.648, 9.063, 13.985], [11.358, 0.504, 10.375], [12.544, 9.22, 5.859], [5.528, 12.408, 13.038], [14.134, 5.424, 2.444], [7.647, 11.007, 10.367], [5.206, 7.314, 1.004], [8.567, 9.088, 11.337], [1.723, 8.631, 13.525], [9.166, 4.778, 12.891], [8.801, 8.77, 2.299], [0.369, 11.93, 5.405], [11.307, 11.355, 0.536], [11.495, 3.283, 7.029], [9.666, 13.259, 10.87], [13.016, 0.455, 0.63], [12.926, 6.182, 7.948]]}}, "notes_on_the_results": {"why_null": "Values of tauc_gap_ev that aren't known to be sound are left out. Values of youngs_modulus_gpa, bulk_modulus_gpa and shear_modulus_gpa that aren't known to be sound are left out."}, "run_times": ["melt and quench on a learned NEP in LAMMPS, and an anneal on PET-MAD-S 1.6, of which only 4 hot melts are used here, 6 runs (100 atoms): 1,015 to 1,211 s each on 4 vCPUs (AMD EPYC).", "r²SCAN+rVV10 dynamics in the DFT code, for one of a quench's four stages, 16 runs (100 atoms): 167 to 252 s each on one H100.", "r²SCAN+rVV10 relaxation, 4 runs (100 atoms): 157 to 282 s each on 8 vCPUs (AMD EPYC, Intel Xeon).", "r²SCAN optical spectrum and HSE06 levels in the DFT code, 4 runs (100 atoms): 115 to 415 s each on 16 vCPUs (AMD EPYC, Intel Xeon).", "r²SCAN+rVV10 elastic constants in the DFT code, with the ions' moves proposed by the learned potential PET-MAD-S 1.6, 4 runs (100 atoms): 204 to 325 s each on 16 vCPUs (AMD EPYC, Intel Xeon).", "r²SCAN response to a field in the DFT code, 3 runs (100 atoms): 20 to 25 s each on one H100.", "r²SCAN+rVV10 force constants in the DFT code, along moves proposed by the learned potential PET-MAD-S 1.6, 3 runs (100 atoms): 130 to 229 s each on 16 vCPUs (AMD EPYC, Intel Xeon)."]}